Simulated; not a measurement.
{"material": "amorphous In₆₃Sn₃₇ oxide", "family": "amorphous oxide semiconductors", "design": {"base": "In", "second": "Sn", "second_percent": 37, "third": null, "third_percent": 0, "fourth": null, "fourth_percent": 0}, "nominal_atomic_percent": {"In": 23.46, "O": 62.76, "Sn": 13.78}, "method": "The learned potential PET-MAD-S 1.6 cooled 6 melts of about 102 atoms (starting temperature 3400 to 4000 K) at 75 to 89 K/ps, with its pressure corrected to DFT's, to 45% of their starting temperature, and then to 300 K in a few ps. r²SCAN+rVV10 then relaxed each glass's atoms and volume at 0 K. Springs kept the hot anions from pairing. So fast a quench leaves more disorder than a real glass has, and the composition may really crystallise or unmix. VASP then calculated the cells in r²SCAN+rVV10 at one k-point, without spin. A cell counts as relaxed if no force is over 0.15 eV/Å. A learned potential proposes how the ions follow a strain or a field, and directions in which it slides are pinned. That can leave one cell's modulus a fifth too high. The moduli are Voigt's averages, an upper bound. Neighbours are counted within 1.32 times the cation's usual distance to its three nearest anions, and their means are over the cations. The mean bond length averages each kind of bond's median. The formation energy is from the elements' crystals and molecules, whose runs had their own cutoff and k-meshes, with no correction. The electrons' responses are plain r²SCAN's. ε∞ is from our DFT code, by perturbation theory on a 3×3×3 mesh, with the cells as VASP had relaxed them. The ions' part of κ is VASP's, with Born charges from a finite field at one k-point. The spectrum is VASP's, of independent electrons on a 3×3×3 mesh, with the empty bands raised by HSE06's shift. Tauc's line is fitted where α is 30,000 to 200,000 per cm, and no gap is given where it ends well below the cells' lowest transitions. The index is at 633 nm, from our DFT code's ε∞, with that spectrum's dispersion.", "check_against_measurements": {"summary": "Against measurements on dense films and bulk glasses of oxides and oxynitrides, this method's mean error, and its root-mean-square error in a change, were: density 1% low and 5% (45 cases); Young's modulus 18% low and 21% (29 cases); index 1% high and 3% (34 cases); dielectric constant κ 3% low and 37% (76 cases); Tauc gap 13% low and 23% (31 cases, and 1 with no value). Over amorphous materials of all sorts, they were 1% high and 2% for 50 bond lengths, and 1% high and 13% for 53 coordination numbers. No formation energy or thermal conductivity was compared. Those cases had ε∞ from VASP's finite field at one k-point, so the index and κ with our DFT code's ε∞ haven't been compared with measurements.", "properties": {"density": {"bar": "met", "least_change_taken_as_resolved": "12%"}, "Young's modulus": {"bar": "missed, with an error in a change of 21% (23% among films), against a bar of 11% and 64% for predicting no change", "least_change_taken_as_resolved": "26%"}, "refractive index": {"bar": "missed, with an error in a change of 4.1% among films, against a bar of 3.5% and 19% for predicting no change", "least_change_taken_as_resolved": "7%"}, "dielectric constant κ": {"bar": "missed, with an error in a change of 37% (45% among films), against a bar of 15% and 90% for predicting no change", "least_change_taken_as_resolved": "57%"}, "mean bond length": {"bar": "missed, with an error in a change of 2.7% among films, against a bar of 2% and 22% for predicting no change", "least_change_taken_as_resolved": "4%"}, "mean coordination number": {"bar": "missed, with an error in a change of 13% (15% among films), against a bar of 10% and 69% for predicting no change", "least_change_taken_as_resolved": "17%"}}}, "density_g_per_cm3": {"mean": 6.773, "standard_error": 0.048, "cells": 6}, "youngs_modulus_gpa": {"mean": 119.102, "standard_error": 3.02, "cells": 6}, "refractive_index": {"mean": 2.182, "standard_error": 0.008, "cells": 4}, "static_dielectric_constant": {"mean": 16.405, "standard_error": 0.346, "cells": 4}, "mean_coordination": {"mean": 5.711, "standard_error": 0.021, "cells": 6}, "mean_bond_length_angstrom": {"mean": 2.123, "standard_error": 0.001, "cells": 6}, "formation_energy_ev_per_atom": {"mean": -1.778, "standard_error": 0.005, "cells": 6}, "reuss_lower_bound_on_youngs_modulus_gpa": 111.532, "neighbours": {"In": {"O": {"number": 5.646, "median_distance_angstrom": 2.157}}, "O": {"In": {"number": 2.117, "median_distance_angstrom": 2.157}, "Sn": {"number": 1.273, "median_distance_angstrom": 2.066}}, "Sn": {"O": {"number": 5.821, "median_distance_angstrom": 2.066}}}, "notes_on_the_results": {"remarks": ["HSE06's highest filled and lowest empty levels at Γ, which may be a defect's, lie 1.76, 2.00, 2.16, 2.26 eV apart in the cells. It puts the six levels on each side of the gap 1.09 eV further apart, on average, than r²SCAN does.", "No Tauc gap is given, since the fitted line ends below the cells' lowest transitions.", "The cells' own indices are 2.190, 2.193, 2.157, 2.187, and those cells' mean density is 6.827 g/cm³."]}, "run_times": ["r²SCAN response to a field in our DFT code, 4 runs (102 atoms): 29 to 33 s each on one H100."]}